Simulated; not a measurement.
{"formula": "BaSr2In2O6", "space_group": "I4mm", "property": "infrared spectrum", "method": {"name": "r²SCAN, from the harmonic vibrations at Γ and the Born charges", "program": "dft", "known_error": "In our tests of r²SCAN on 200 measured infrared and Raman lines of 41 crystals, half of the frequencies were within 1.6% and nine in ten within 7%, soft ones worst, but no intensity was compared with a measurement."}, "notes": ["By symmetry, the optical modes are 2B1, seen in Raman spectra alone; and 8A1 + 10E, seen in both Raman and infrared spectra.", "Only a few kinds of bond are examined in naming a mode's motion, so it may also stretch others.", "The lines are at their harmonic, transverse frequencies, and a negative one is imaginary. Stability away from Γ wasn't calculated. Intensities are areas, averaged over directions and for a mole of the formula as it's written. A relative one has the largest as 100, and is null where symmetry forbids the line. Brackets give the direction of the field that is absorbed. Only the main shares of the kinetic energy are given.", "The remaining notes are on the crystal's structure and ground state.", "The gap of an oxide of Zn, Cd, In or tetravalent Sn in r²SCAN is often half the real one."], "caution": "Some of these results are doubtful; see the notes after them.", "values": {"infrared_active_lines": 18, "strongest_line_cm-1": null, "as_calculated_for_the_unstable_structure": {"strongest_line_cm-1": 238, "its_intensity_km_per_mol": 1186, "total_intensity_km_per_mol": 6946, "highest_polar_longitudinal_frequency_cm-1": 660, "lines": [{"frequency_cm-1": -55, "symmetry": "E (⊥ c)", "relative_intensity": 53, "raman_active": true, "kinetic_energy": "Sr 52%, O 47%"}, {"frequency_cm-1": 67, "symmetry": "E (⊥ c)", "relative_intensity": 7, "raman_active": true, "kinetic_energy": "Ba 42%, In 37%"}, {"frequency_cm-1": 101, "symmetry": "E (⊥ c)", "relative_intensity": 0, "raman_active": true, "kinetic_energy": "Sr 30%, Ba 27%, In 26%"}, {"frequency_cm-1": 124, "symmetry": "B1", "relative_intensity": null, "raman_active": true, "kinetic_energy": "O 100%"}, {"frequency_cm-1": 125, "symmetry": "E (⊥ c)", "relative_intensity": 29, "raman_active": true, "kinetic_energy": "O 44%, Sr 32%, In 17%"}, {"frequency_cm-1": 127, "symmetry": "A1 (∥ c)", "relative_intensity": 31, "raman_active": true, "kinetic_energy": "In 28%, Ba 27%, Sr 23%"}, {"frequency_cm-1": 131, "symmetry": "A1 (∥ c)", "relative_intensity": 7, "raman_active": true, "kinetic_energy": "In 78%"}, {"frequency_cm-1": 157, "symmetry": "E (⊥ c)", "relative_intensity": 0, "raman_active": true, "kinetic_energy": "Sr 43%, In 36%, O 20%"}, {"frequency_cm-1": 158, "symmetry": "A1 (∥ c)", "relative_intensity": 0, "raman_active": true, "kinetic_energy": "Sr 50%, Ba 47%"}, {"frequency_cm-1": 177, "symmetry": "A1 (∥ c)", "relative_intensity": 3, "raman_active": true, "kinetic_energy": "Sr 81%, In 16%"}, {"frequency_cm-1": 190, "symmetry": "E (⊥ c)", "relative_intensity": 22, "raman_active": true, "kinetic_energy": "O 85%"}, {"frequency_cm-1": 228, "symmetry": "B1", "relative_intensity": null, "raman_active": true, "kinetic_energy": "O 100%"}, {"frequency_cm-1": 238, "symmetry": "E (⊥ c)", "relative_intensity": 100, "raman_active": true, "kinetic_energy": "O 83%"}, {"frequency_cm-1": 261, "symmetry": "E (⊥ c)", "relative_intensity": 45, "raman_active": true, "kinetic_energy": "O 90%"}, {"frequency_cm-1": 270, "symmetry": "A1 (∥ c)", "relative_intensity": 81, "raman_active": true, "kinetic_energy": "O 63%, In 27%"}, {"frequency_cm-1": 380, "symmetry": "A1 (∥ c)", "relative_intensity": 1, "raman_active": true, "kinetic_energy": "O 94%"}, {"frequency_cm-1": 543, "symmetry": "A1 (∥ c)", "relative_intensity": 20, "raman_active": true, "kinetic_energy": "O 94%", "motion": "stretches In–O"}, {"frequency_cm-1": 568, "symmetry": "E (⊥ c)", "relative_intensity": 64, "raman_active": true, "kinetic_energy": "O 93%", "motion": "stretches In–O"}, {"frequency_cm-1": 604, "symmetry": "E (⊥ c)", "relative_intensity": 86, "raman_active": true, "kinetic_energy": "O 93%", "motion": "stretches In–O"}, {"frequency_cm-1": 616, "symmetry": "A1 (∥ c)", "relative_intensity": 35, "raman_active": true, "kinetic_energy": "O 94%", "motion": "stretches In–O"}]}}, "structure": {"cell": {"a": 4.143, "c": 20.713}, "sites": [["Ba", "2a", 0, 0, 0], ["Sr", "2a", 0, 0, 0.1837], ["Sr", "2a", 0, 0, 0.3643], ["In", "2a", 0, 0, 0.5843], ["In", "2a", 0, 0, 0.7811], ["O", "2a", 0, 0, 0.4827], ["O", "2a", 0, 0, 0.8807], ["O", "4b", 0, 0.5, 0.1057], ["O", "4b", 0, 0.5, 0.2637]], "relaxed_in": "r²SCAN", "starting_structure": "a calculated one from the Materials Project"}, "ground_state": {"method": "r²SCAN", "program": "dft", "energy_above_hull_meV_per_atom": 46, "magnetic_order": "none"}, "notes_on_the_results": {"notes": ["The second strongest line, at 604 cm⁻¹, is 86% as strong as the strongest, so a small error could make them change places. No line or strength counts as a value, since the structure is unstable.", "The Born charges, as means over directions and each element's atoms, are 2.57 for Ba, 2.46 for Sr, 3.06 for In and −2.27 for O. A line's dipole needn't follow from the mean Born charges, since their principal values run from 2.18 to 3.53 for In and from −2.99 to −1.84 for O.", "An imaginary frequency means that in r²SCAN the crystal would distort along that vibration. Moving the atoms along the vibration at 55i cm⁻¹ would lower the space group to Cm, or further, depending on how its components are combined."]}, "run_times": {"this_property": ["r²SCAN DFPT Γ-point phonons, permittivity and Born charges with their ground state (11 atoms, 100 k-points, further k-points of its own for the field's response): 58 s on 16 vCPUs (Intel Xeon)."]}}